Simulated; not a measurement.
{"formula": "CsNbN2", "space_group": "Fd-3m", "property": "Seebeck coefficient against doping and temperature", "of": {"carriers": "electrons"}, "method": {"name": "Boltzmann equation at a constant relaxation time, on HSE06's bands with spin–orbit coupling, as our own script fitted them to its levels and r²SCAN's", "program": "The DFT code and BoltzTraP2 26.3.1", "known_error": "In our only tests with gaps over 1 eV in r²SCAN, on three oxides and TiCoSb, whose gaps reach 2.2 eV, it fell short of all 14 measured coefficients, typically by a third."}, "notes": ["BoltzTraP2 interpolated the bands from 85 k-points that symmetry leaves distinct, and misses further points near the edges by about 1 meV.", "Each mass is that of one parabolic band with as many electrons and the same conductivity or Seebeck coefficient.", "While one sign of carrier conducts, the coefficient depends on how the relaxation time changes with energy, and not on its length. The second set of values has scattering in proportion to the density of states, which in doped crystals missed measurements by more, nearly always falling short, and sometimes had the wrong sign.", "Doping only moves the Fermi level in the static crystal's bands, which is crude at 10²¹ per cm³. Phonon drag and polarons are left out, and whether the crystal can be so doped or so heated isn't calculated.", "The remaining notes are on the crystal's structure and ground state.", "A real form can lie above another if it is made at high pressure or temperature. DFT can also misrank two forms, as r²SCAN puts rutile above anatase, and hcp Co above bcc.", "The gap in r²SCAN is typically 20 to 30% too narrow, by our tests."], "caution": "Some of these results are doubtful; see the notes after them.", "structure": {"origin_choice": 2, "cell": {"a": 8.894}, "sites": [["Cs", "8a", 0.125, 0.125, 0.125], ["Nb", "8b", 0.375, 0.375, 0.375], ["N", "16d", 0.5, 0.5, 0.5]], "relaxed_in": "r²SCAN", "starting_structure": "a calculated one from the Materials Project"}, "values": {"net_doping_per_cm3": [1e+18, 1e+19, 1e+20, 1e+21], "seebeck_coefficient_microvolt_per_K": {"300 K": [-443, -249, -92, -34], "600 K": [-540, -344, -166, -75], "900 K": [-610, -414, -229, -114]}, "seebeck_coefficient_with_scattering_by_density_of_states_microvolt_per_K": {"300 K": [-388, -199, -50, 7], "600 K": [-476, -280, -102, 2], "900 K": [-531, -333, -146, -16]}, "conductivity_over_relaxation_time_1e18_per_ohm_m_s": {"300 K": [0.066, 0.65, 5.8, 37], "600 K": [0.058, 0.58, 5.3, 36], "900 K": [0.051, 0.5, 4.7, 35]}, "fermi_level_above_the_conduction_band_bottom_eV": {"300 K": [-0.07, 0.0, 0.1, 0.37], "600 K": [-0.2, -0.07, 0.07, 0.35], "900 K": [-0.35, -0.17, 0.03, 0.32]}, "conductivity_mass_in_electron_masses": {"300 K": [0.43, 0.43, 0.49, 0.77], "600 K": [0.49, 0.49, 0.53, 0.78], "900 K": [0.56, 0.56, 0.59, 0.81]}, "seebeck_mass_in_electron_masses": {"300 K": [0.67, 0.67, 0.71, 1.2], "600 K": [0.72, 0.72, 0.76, 1.3], "900 K": [0.83, 0.83, 0.88, 1.4]}, "highest_power_factor_over_relaxation_time_1e10_W_per_m_K2_s": {"300 K": 5.2, "600 K": 20, "900 K": 45}, "doping_at_that_power_factor_per_cm3": {"300 K": 5e+19, "600 K": 1e+21, "900 K": 1e+21}, "seebeck_coefficient_at_that_power_factor_microvolt_per_K": {"300 K": -135, "600 K": -75, "900 K": -114}, "with_a_coefficient_of_at_least_100_microvolt_per_K": {"highest_power_factor_over_relaxation_time_1e10_W_per_m_K2_s": {"600 K": 15}, "doping_at_that_power_factor_per_cm3": {"600 K": 3e+20}, "seebeck_coefficient_at_that_power_factor_microvolt_per_K": {"600 K": -101}}, "gap_of_these_bands_eV": 2.56}, "ground_state": {"method": "r²SCAN", "program": "dft", "energy_above_hull_meV_per_atom": 9, "magnetic_order": "none"}, "notes_on_the_results": {"notes": ["The bands are r²SCAN's, corrected by a fit to HSE06's own levels at 52 k-points. Near the edges the fit misses a point that is left out of it by about 1 meV, on average.", "The bands have a gap of 2.56 eV, against a gap of 2.00 eV in r²SCAN with spin–orbit coupling.", "Within 0.3 eV of their bottom, the conduction bands have minima at Γ (one valley, shared by 2 bands).", "The highest power factor is sought among the dopings of 10¹⁷ to 10²¹ per cm³ that give the coefficient the carriers' own sign, and leave the Fermi level within 0.5 eV of the gap. At 600 and 900 K it is still rising at one of those limits. At 600 K its coefficient is under 100 μV/K in size, so the carriers' own conduction of heat would leave a poor thermoelectric.", "The remaining notes are on the crystal's structure and ground state.", "The crystal lies 9 meV per atom above another structure of this formula, one from the Materials Project in space group Pbca."]}, "run_times": {"this_property": ["r²SCAN+SOC single point with band energies, 3 runs (8 atoms, 4×4×4 k-mesh): from 13 s (bands at 4 k-points) to 19 s (bands at 16 k-points) on 4 vCPUs (Intel Xeon), summing to 46 s.", "r²SCAN+SOC single point with band energies, 2 runs (8 atoms, 4×4×4 k-mesh): 6 s (bands at 43 k-points) and 13 s (bands at 44 k-points) on 16 vCPUs.", "Gaussian-process model of a hybrid's correction to the bands, 3 runs: 1 to 2 s each on 4 vCPUs (AMD EPYC), summing to 4 s.", "HSE06+SOC single point with band energies, 2 runs (8 atoms, 3×3×3 k-mesh, light settings): 59 s (bands at 20 k-points) and 85 s (bands at 28 k-points) on 16 vCPUs (Intel Xeon).", "BoltzTraP2, band interpolation and Boltzmann transport (8 atoms, 8 bands, 85 irreducible k-points): 8 s on 4 vCPUs (AMD EPYC).", "BoltzTraP2, band interpolation and search for valleys (8 atoms, 8 bands, 85 irreducible k-points): 7 s on 4 vCPUs (AMD EPYC).", "Together these used 48 vCPU-minutes."]}}